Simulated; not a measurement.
{"formula": "Ho6Co2Ga", "space_group": "Immm", "property": "magnetic ordering temperature, exchange couplings and magnons", "method": {"name": "r²SCAN linear response, with a classical Monte Carlo", "program": "Our DFT code and UppASD 6.0.2"}, "notes": ["The spins are turned slightly, with all the electrons free to relax, and the energy is mapped on E = −Σ J e·e over pairs of unit vectors, so a positive J favours parallel spins.", "The response is on a k-mesh of 108 points, with 372 empty bands and a smearing of 0.1 eV.", "The model leaves out anisotropy, which can hold a collinear order against a small gain.", "The Curie–Weiss temperature is much rougher than an ordering temperature, and can have the wrong sign where couplings compete.", "A coupling's neighbours are the number of such pairs that an atom of its first site has, on average.", "An element's sites are numbered as they come in the structure.", "The remaining notes are on the crystal's structure and ground state.", "Ho is calculated as trivalent, with its 4f electrons held in the core, so their moment and levels are left out. Its PAW file is pslibrary's, regenerated with an added f projector that was set by agreement with VASP.", "r²SCAN puts the magnetic metals Cr, Fe and Co too low in energy beside many of their compounds, so one that has been made can seem unstable, most of all where that element is among its competing phases.", "r²SCAN can give a metal moments that are too large, or that the real one lacks, and can choose the wrong order."], "caution": "Some of these results are doubtful; see the notes after them.", "structure": {"cell": {"a": 9.258, "b": 9.447, "c": 9.742}, "sites": [["Ho", "8l", 0, 0.2957, 0.2298], ["Ho", "8m", 0.2003, 0, 0.1816], ["Ho", "8n", 0.2844, 0.3167, 0], ["Co", "4g", 0, 0.1206, 0], ["Co", "4i", 0, 0, 0.3883], ["Ga", "2b", 0, 0.5, 0.5], ["Ga", "2d", 0.5, 0, 0.5]], "relaxed_in": "r²SCAN", "starting_structure": "a measured one from the Crystallography Open Database"}, "values": {"neel_temperature_without_4f_moments_K": 65, "mean_field_temperature_without_4f_moments_K": 288, "curie_weiss_temperature_without_4f_moments_K": 255, "model_keeps_the_order": false, "magnon_bandwidth_meV": null, "mean_spins_within_spheres_μB": {"Co1": 0.89, "Co2": 0.84}, "chief_couplings": [{"pair": "Co2–Co2", "distance_Å": 2.18, "neighbours": 1, "spins": "parallel", "J_meV": 52.9}, {"pair": "Co2–Co2", "distance_Å": 7.14, "neighbours": 4, "spins": "opposed", "J_meV": -1.0}, {"pair": "Co1–Co1", "distance_Å": 2.28, "neighbours": 1, "spins": "parallel", "J_meV": 59.0}, {"pair": "Co1–Co2", "distance_Å": 3.95, "neighbours": 2, "spins": "parallel", "J_meV": 3.7}, {"pair": "Co1–Co2", "distance_Å": 5.95, "neighbours": 4, "spins": "opposed", "J_meV": -0.8}, {"pair": "Co1–Co2", "distance_Å": 6.07, "neighbours": 2, "spins": "parallel", "J_meV": 3.0}]}, "ground_state": {"method": "r²SCAN", "program": "our DFT code", "energy_above_hull_meV_per_atom": 16, "magnetic_order_without_4f_moments": "antiferromagnetic", "kind_of_order_is_decided_in_this_method": false}, "notes_on_the_results": {"notes": ["In this calculation it is a metal. The 4f spins of Ho are left out, since those electrons are held in the core. So these results are for the other spins alone. In the real crystal the 4f spins couple to those, which can change the order, its temperature and its magnons, most where the other spins' own couplings are weak.", "All of one atom's couplings add up to: Co1 +74.6, Co2 +73.6 meV. In such a sum each counts as positive where it favours this order. The model fades them out between 7 and 14 Å, and each sum is of the faded ones, though the chief couplings are given whole. In the model, parallel spins lie 4.2 meV per spin above this order, with the structure held.", "Cooled in UppASD, the model ends in a spiral or canted state, 0.05 meV per spin below this order. That gain is 0.1% of the cooled state's energy. In that state the Co1–Co2 pairs at 5.95 Å that are opposed in this order have a mean cosine of −0.83, and the Co1–Co1 pairs at 9.45 Å that are parallel in this order have a mean cosine of +0.38.", "In a classical Monte Carlo (UppASD) the cooled state orders at 65 K, against 288 K in mean field. That state isn't the collinear order that was calculated, but is nearly level with it and has no net moment either, so its temperatures are taken for the crystal's. Moments this small change their size as they turn, which the model leaves out, so the temperatures may be wrong by a factor of two or more.", "The remaining notes are on the crystal's structure and ground state.", "Started from a learned potential's guess instead, DFT relaxes the crystal into another form, with space group Immm and 23.49 Å³ per atom, which is 4 meV per atom lower.", "The magnetic order is undecided, since the lowest states are too close to rank with confidence."]}, "run_times": {"this_property": ["Our DFT code, r²SCAN single point (36 atoms, 3×3×3 k-mesh, spin-polarised, light settings): 23 s on 16 vCPUs (AMD EPYC).", "Our DFT code, r²SCAN single point with exchange couplings (36 atoms, 108 k-points, spin-polarised): 87 min on 32 vCPUs (AMD EPYC).", "UppASD, classical Heisenberg Monte Carlo temperature scan with the model's ground state (8 spins and 436 couplings per cell, supercells of some thousands of spins): 80 s on 16 vCPUs (AMD EPYC).", "Together these used 47 vCPU-hours."]}}